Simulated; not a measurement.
{"formula": "Li6Nb2O7", "space_group": "P-1", "property": "point defect", "of": {"defect": "Li vacancy", "site": ["Li", "2i", 0.2565, 0.1155, 0.1548]}, "method": {"name": "HSE06 supercell at one k-point, with the atoms held where r²SCAN left them after a search in PBEsol, and corrected for its size", "program": "VASP 6.6.1, with our DFT code for the band gap and the permittivities, and pydefect 0.10.1 for the correction"}, "caution": "Some of these results are doubtful; see the notes after them.", "structure": {"cell": {"a": 5.154, "b": 5.253, "c": 5.937, "alpha": 85.35, "beta": 70.21, "gamma": 76.77}, "sites": [["Li", "2i", 0.2507, 0.5789, 0.4518], ["Li", "2i", 0.2565, 0.1155, 0.1548], ["Li", "2i", 0.3135, 0.1348, 0.688], ["Nb", "2i", 0.2732, 0.6286, 0.9397], ["O", "1a", 0, 0, 0], ["O", "2i", 0.0015, 0.4837, 0.2298], ["O", "2i", 0.4698, 0.7561, 0.1458], ["O", "2i", 0.4877, 0.7522, 0.6389]], "relaxed_in": "r²SCAN", "starting_structure": "a calculated one from the Open Quantum Materials Database"}, "values": {"host_band_gap_eV": 1.29, "stable_charges": null, "transition_levels": [{"charges": "+3/+2", "above_valence_band_eV": 0.56, "below_conduction_band_eV": 0.72}, {"charges": "+2/+1", "above_valence_band_eV": 0.57, "below_conduction_band_eV": 0.72}, {"charges": "+1/-1", "above_valence_band_eV": null, "below_conduction_band_eV": null}]}, "ground_state": {"method": "r²SCAN", "program": "our DFT code", "energy_above_hull_meV_per_atom": 66, "magnetic_order": "none"}, "notes_on_the_results": {"notes": ["By its imaginary polar vibration the perfect crystal would distort at 0 K, and these numbers are for the undistorted form.", "Charges from +3 to −1 were calculated, in a supercell of 90 atoms whose images lie 9.6 Å apart. There, at one mean-value k-point, away from Γ, VASP relaxed 17 defect structures with PBEsol, and then, with r²SCAN, the best at each charge that the defect held. A relaxation stops, often at its first step in the second functional, once it is predicted to gain under 4 meV more in the first or 8 meV in the second, and that gain is counted. One that runs out of steps may have up to 50 meV left. The size correction (after Kumagai and Oba) uses a static permittivity taken as 13 to over 200 by axis. In our DFT code's perturbation theory with r²SCAN a polar vibration is imaginary, at 50i cm⁻¹, so the crystal has no static permittivity of its own, and that vibration is taken as real and very soft. Of three sites it is on the one that is lowest at a charge of +1, by 0.25 and 0.58 eV in PBEsol. Its other charges were started only there, and on another site its levels may differ.", "VASP then ran HSE06 on five of the defect's structures and on the perfect cell, with the atoms held. Those are the states that were stable in r²SCAN or might become so, and the hybrid hasn't tested any other charge. The valence-band top is the perfect cell's highest level, moved by r²SCAN's step from its k-point to the true top, and the gap of 1.3 eV is HSE06's by our DFT code.", "As the Fermi level rises through the gap, the defect's charge seems to go from +3 to +2, then +1, then −1. (+3/+2) lies 0.56 eV above the valence-band top and 0.72 eV below the conduction-band bottom. (+2/+1) lies 0.57 eV above the valence-band top and 0.72 eV below the conduction-band bottom. (+1/−1) isn't settled: at a charge of 0, its electron might trap itself in so polar a crystal, and no distortion that would trap it was calculated. Whatever that state's energy, the charges +1 and −1 cross 0.82 eV above the valence-band top and 0.47 eV below the conduction-band bottom, so the donor level is at least that deep. The charge of −1 may not be stable at all, since the state at a charge of 0 may lie lower.", "Counting from the valence-band top, the study from r²SCAN's energies, in the same gap, has (+3/+2) at 0.54 eV; (+2/+1) at 0.61 eV; (+1/−1) unsettled at 0.81 eV.", "At a charge of +1, its 5 nearest O (at first 1.95 to 2.32 Å away) move about 0.15 Å outwards. At a charge of +2, with one unpaired electron and 76% of the atoms' spin on two Nb, its 5 nearest O (at first 1.95 to 2.32 Å away) move about 0.15 Å outwards. At a charge of −1, its 5 nearest O (at first 1.95 to 2.32 Å away) move about 0.15 Å outwards. At a charge of +3, its 5 nearest O (at first 1.95 to 2.32 Å away) move about 0.1 Å outwards.", "The charge +2 is stable by only 0.01 eV, which is within this method's error, so it may not be stable at all.", "The remaining notes are on the crystal's structure and ground state.", "In r²SCAN, a gap as narrow as this crystal's is often half the real one, or less."], "on_the_method": {"known_error": "This sort of defect wasn't checked systematically, but donors' levels deeper than 0.1 eV were 0.3 eV from measured ones on average, and anion vacancies' 0.5 eV."}}, "run_times": {"this_property": ["Our DFT code, r²SCAN single point (15 atoms, 72 k-points): 6 s on 4 vCPUs (AMD EPYC).", "Our DFT code, HSE06 single point with band energies (15 atoms, 120 k-points, bands at 3 k-points): 2.5 min on 16 vCPUs (AMD EPYC).", "Our DFT code, r²SCAN single point with band energies (15 atoms, 144 k-points, bands at 4 k-points): 20 s on 4 vCPUs (Intel Xeon 6975P-C).", "Our DFT code, r²SCAN DFPT Γ-point phonons, permittivity and Born charges with their ground state (15 atoms, 280 k-points, further k-points of its own for the field's response): 3.1 min on 16 vCPUs (AMD EPYC).", "pydefect, finite-size charge corrections, 32 runs: 3 to 13 s each on 4 vCPUs, summing to 2.5 min.", "Its runs, timed or not, include those on the perfect crystal, and the semilocal search for the defect's structures."]}}